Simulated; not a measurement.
{"formula": "Hf4C2S", "space_group": "R-3m", "property": "magnetic ground state among collinear orders", "method": {"name": "r²SCAN", "program": "dft", "known_error": "On metals with no moment on V to Ni or in an f shell in our tests, it told rightly whether a magnet has a net moment or is an antiferromagnet in 4 of 7, gave moments to 7 of 18 that have no magnetic order, and made weak magnets' moments several times too large. Its competing phases and elements may have used any of our builds. Put on one zero, their energies agreed within 0.13 meV per atom in nine of ten, but about one magnetic run in fifty ended in another state."}, "notes": ["The moments are spins alone, and a site's is that within a sphere whose radius is about 0.4 of its atom's shortest bond.", "A label such as Hf1 counts that element's sites, in the structure's order.", "The values with spin–orbit coupling rest on a further run, with no atom moved and the spins started along c. All the others leave it out.", "The polarisation is averaged over about 0.1 eV."], "caution": "Some of these results are doubtful; see the notes after them.", "structure": {"cell": {"a": 3.345, "c": 33.751}, "sites": [["Hf", "6c", 0, 0, 0.1271], ["Hf", "6c", 0, 0, 0.2789], ["C", "6c", 0, 0, 0.4218], ["S", "3a", 0, 0, 0]], "relaxed_in": "r²SCAN", "starting_structure": "a calculated one from the Alexandria database"}, "values": {"magnetic_order": "ferromagnetic", "kind_of_order_is_decided_in_this_method": false, "net_moment_μB_per_formula_unit": 0.33, "magnetisation_T": 0.035, "site_moments_μB": {"Hf1": 0.04}, "spin_polarisation_at_fermi_level_percent": 51, "with_spin_orbit": {"net_spin_moment_μB_per_formula_unit": 0.26}, "without_it_on_the_same_k_points": {"net_spin_moment_μB_per_formula_unit": 0.27}}, "ground_state": {"method": "r²SCAN", "program": "dft", "energy_above_hull_meV_per_atom": 39}, "notes_on_the_results": {"notes": ["The magnetic order is undecided, since a rougher run with opposed spins, which are slight within the atomic spheres, ended near or below parallel spins and wasn't followed up. The values are for the lowest of the other states. DFT often gives a metal weak moments that the real one lacks, so this one's may not be real.", "No state is clearly lower than this one, of those found from six collinear starts. One rougher run, whose opposed spins are slight within the atomic spheres, ended 0.4 meV per magnetic atom below parallel spins, and isn't counted among the other states. The atoms that count as magnetic here are half of the Hf."]}}